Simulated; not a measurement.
{"formula": "K2HfSnTe4", "space_group": "P2/m", "property": "band gap", "method": {"name": "HSE06, without phonons or spin–orbit coupling, but for the values that name the coupling", "program": "dft", "known_error": "In our tests on 27 semiconductors to which it gave under 1 eV, HSE06 missed the measured gap by 0.2 eV on average."}, "notes": ["The change that spin–orbit coupling makes to the gap is from HSE06 made self-consistent with it.", "In our tests on 16 gaps under 4 eV, HSE06 with the coupling was 0.2 eV narrower than measured on average, and it can be 1 eV narrower in an ionic crystal.", "Coordinates of k are in the reciprocal axes of the conventional cell."], "caution": "Some of these results are doubtful; see the notes after them.", "structure": {"cell": {"a": 7.781, "b": 4.339, "c": 8.331, "beta": 106.48}, "sites": [["K", "1a", 0, 0, 0], ["K", "1e", 0.5, 0.5, 0], ["Hf", "1f", 0, 0.5, 0.5], ["Sn", "1g", 0.5, 0, 0.5], ["Te", "2m", 0.2165, 0, 0.6992], ["Te", "2n", 0.2415, 0.5, 0.2942]], "relaxed_in": "r²SCAN+rVV10", "starting_structure": "a calculated one from the Alexandria database"}, "values": {"band_gap_eV": 0.37, "gap_type": "indirect", "valence_top_at": "zone-boundary point k = (0.5, 0, 0)", "conduction_bottom_at": "zone-boundary point k = (0.5, 0, −0.5)", "least_direct_gap_eV": 0.49, "least_direct_gap_at": "zone-boundary point k = (0.5, 0, 0)", "band_gap_with_spin_orbit_eV": 0.31, "least_direct_gap_with_spin_orbit_eV": 0.43}, "ground_state": {"method": "r²SCAN+rVV10", "program": "dft", "energy_above_hull_meV_per_atom": 0, "band_gap_eV": 0.08, "band_gap_with_spin_orbit_eV": 0.0, "magnetic_order": "none"}, "notes_on_the_results": {"notes": ["In so narrow a gap the coupling may have inverted the bands, which this calculation doesn't check."]}, "run_times": {"this_property": ["HSE06 single point with band energies, 8 runs (8 atoms): from 13 s (16 k-points, bands at 6 k-points) to 34 s (54 k-points, bands at 5 k-points) on 16 vCPUs, summing to 2.9 min.", "HSE06+SOC single point with band energies, 2 runs (8 atoms, 45 k-points): 3.2 min (bands at 2 k-points) and 4.0 min (bands at 7 k-points) on 32 vCPUs (Intel Xeon).", "Together these used 4.6 vCPU-hours."]}}